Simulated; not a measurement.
{"formula": "Sn2AsS", "space_group": "R-3m", "property": "Bader charges", "method": {"name": "r²SCAN, with Bader's analysis of the density", "program": "our DFT code", "known_error": "In our tests on over 100 crystals, our DFT code's and VASP's mean charges of an element differed by 0.01 e in the median, and by about 0.3 e at most, in perchlorates, where our DFT code's match a calculation with all the electrons."}, "notes": ["A Bader charge is not an oxidation state: in a salt it's usually smaller, and in an alloy it also counts how the atoms share the space.", "Our own script averages the atoms' charges, and gives any maximum of the density on a bond between two like atoms of a non-metal or metalloid to those atoms.", "Electrons between the atoms, as in an electride, count as an atom's unless the density has a maximum there.", "The values leave out spin–orbit coupling."], "structure": {"cell": {"a": 4.082, "c": 19.857}, "sites": [["Sn", "6c", 0, 0, 0.2517], ["As", "3a", 0, 0, 0], ["S", "3b", 0, 0, 0.5]], "relaxed_in": "r²SCAN", "starting_structure": "a calculated one from the Alexandria database"}, "values": {"mean_charges_e": {"Sn": 0.92, "As": -0.85, "S": -0.98}, "mean_basin_volumes_Å3": {"Sn": 21.8, "As": 26.4, "S": 25.6}}, "ground_state": {"method": "r²SCAN", "program": "our DFT code", "energy_above_hull_meV_per_atom": 106, "magnetic_order": "none"}, "run_times": {"this_property": ["Our DFT code, r²SCAN single point with Bader charges (4 atoms, 2,048 k-points): 21 s on 4 vCPUs (Intel Xeon)."]}}